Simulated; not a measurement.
{"formula": "AgAlBr2Cl2", "space_group": "P1", "property": "orbital make-up of the electronic states", "method": {"name": "r²SCAN+rVV10, with Löwdin's projections of the states", "program": "our DFT code", "known_error": "In our tests on 61 crystals, our DFT code and VASP agreed within 0.05 eV on a centre and 1 point on a share nine times in ten, but another choice of orbitals often changes a share by 10 to 60% of itself, and typically moves a centre by 0.1 eV, or by 0.3 for an early metal's d and 0.7 for a metal's p."}, "notes": ["Our DFT code projects the states on free atoms' orbitals, made orthogonal by Löwdin's method, and our own script averages over energy, so counts and shares are approximate.", "A shell's centre is the mean energy of the middle 80% of its filled states, over all its element's atoms, and its marks are the means around their 10% and 90% points. Its count includes its share of the bonds, so a formally empty shell has one too.", "Energies are from the valence-band top, and states are counted down to −12 eV, or −17 for Al 3p, Br 4p and Cl 3p. A shell may have gaps between its marks, so its centre is a mean and needn't be a level. Weight in a distant band can pull a mark far out, and the centre too.", "The shares of the highest filled and the lowest empty state are means over any states that are degenerate with them. Those within 0.3 eV can differ, since a flatter band nearby can outweigh that state.", "These states are calculated without spin–orbit coupling, which would split Br 4p.", "The remaining notes are on the crystal's structure and ground state.", "r²SCAN+rVV10 puts Cu's and Ag's filled d levels too high, so such a compound's gap is typically 1 to 2 eV too narrow, and can close."], "caution": "Some of these results are doubtful; see the notes after them.", "structure": {"cell": {"a": 5.706, "b": 5.743, "c": 6.602, "alpha": 114.73, "beta": 115.67, "gamma": 89.79}, "sites": [["Ag", "1a", 0, 0, 0], ["Al", "1a", 0.7616, 0.2467, 0.5046], ["Br", "1a", 0.4332, 0.867, 0.2682], ["Br", "1a", 0.6116, 0.571, 0.7406], ["Cl", "1a", 0.1189, 0.1665, 0.7403], ["Cl", "1a", 0.8422, 0.3717, 0.2719]], "relaxed_in": "r²SCAN+rVV10", "starting_structure": "a calculated one from the Open Quantum Materials Database"}, "values": {"filled_shells": {"Ag 4d": {"electrons_per_atom": 9.9, "centre_eV": -1.54, "lower_mark_eV": -3.1, "upper_mark_eV": -0.3}, "Al 3p": {"electrons_per_atom": 1.5, "centre_eV": null, "lower_mark_eV": null, "upper_mark_eV": -2.0}, "Br 4p": {"electrons_per_atom": 5.4, "centre_eV": -1.88, "lower_mark_eV": -3.8, "upper_mark_eV": -0.3}, "Cl 3p": {"electrons_per_atom": 5.5, "centre_eV": -2.6, "lower_mark_eV": -4.4, "upper_mark_eV": -0.8}}, "shares_within_0.3_eV_of_the_valence_band_top_percent": {"Br 4p": 44, "Ag 4d": 40, "Cl 3p": 14, "Al 3p": 1, "the rest": 1}, "shares_within_0.3_eV_of_the_conduction_band_bottom_percent": {"Br 4p": 8, "Cl 3p": 5, "Al 3p": 1, "the rest": 86}, "shares_of_the_highest_filled_state_percent": {"Br 4p": 55, "Ag 4d": 35, "Cl 3p": 10, "the rest": 1}, "shares_of_the_lowest_empty_state_percent": {"Br 4p": 7, "Cl 3p": 5, "the rest": 88}}, "ground_state": {"method": "r²SCAN+rVV10", "program": "our DFT code", "energy_above_hull_meV_per_atom": 32, "magnetic_order": "none"}, "notes_on_the_results": {"notes": ["Part of Al 3p lies far down, among the s bands, which pull its lower mark down to −14.8 eV, and can pull its centre too, which comes out at −7.40 eV, so neither is given as a value.", "The rest of the states lies in shells that aren't named, such as most elements' outer s, or in no orbital, as between the atoms. At the conduction-band bottom it is so large that the named shells are a poor description. Most metals' empty p shells aren't projected on, so their neighbours' counts and shares take in part of that weight."]}, "run_times": {"this_property": ["Our DFT code, r²SCAN+rVV10 single point with density of states (6 atoms, 5×5×5 k-mesh, 11×11×11 k-mesh for the density of states): 45 s on 16 vCPUs (Intel Xeon)."]}}